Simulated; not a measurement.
{"formula": "Ca3IBr5", "space_group": "Cmmm", "property": "Bader charges", "method": {"name": "r²SCAN+rVV10, with Bader's analysis of the density", "program": "our DFT code", "known_error": "In our tests on over 100 crystals, our DFT code's and VASP's mean charges of an element differed by 0.01 e in the median, and by about 0.3 e at most, in perchlorates, where our DFT code's match a calculation with all the electrons."}, "notes": ["A Bader charge is not an oxidation state: in a salt it's usually smaller, and in an alloy it also counts how the atoms share the space.", "Our own script averages the atoms' charges, and gives any maximum of the density on a bond between two like atoms of a non-metal or metalloid to those atoms.", "The values leave out spin–orbit coupling.", "The remaining notes are on the crystal's structure and ground state.", "The gap of a halide in r²SCAN+rVV10 is typically 25 to 35% too narrow, by our tests.", "With spin–orbit coupling a gap in r²SCAN+rVV10 is usually too narrow, so it needn't be nearer the real one than the gap without."], "values": {"mean_charges_e": {"Ca": 1.57, "I": -0.75, "Br": -0.79}, "mean_basin_volumes_Å3": {"Ca": 14.0, "I": 52.2, "Br": 42.8}}, "structure": {"cell": {"a": 9.512, "b": 29.643, "c": 4.386}, "sites": [["Ca", "2a", 0, 0, 0], ["Ca", "2c", 0.5, 0, 0.5], ["Ca", "4i", 0, 0.3368, 0], ["Ca", "4j", 0, 0.1763, 0.5], ["I", "4i", 0, 0.1033, 0], ["Br", "4h", 0.1984, 0, 0.5], ["Br", "4i", 0, 0.2384, 0], ["Br", "4i", 0, 0.435, 0], ["Br", "8q", 0.1968, 0.3316, 0.5]], "relaxed_in": "r²SCAN+rVV10", "starting_structure": "a calculated one from the Alexandria database"}, "ground_state": {"method": "r²SCAN+rVV10", "program": "our DFT code", "energy_above_hull_meV_per_atom": 24, "magnetic_order": "none"}, "run_times": {"this_property": ["Our DFT code, r²SCAN+rVV10 single point with Bader charges (18 atoms, 80 k-points): 17 s on 16 vCPUs (Intel Xeon)."]}}